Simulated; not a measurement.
{"formula": "AgZnVO4", "space_group": "I-4", "property": "infrared spectrum", "method": {"name": "r²SCAN, from the harmonic vibrations at Γ and the Born charges", "program": "dft", "known_error": "In our tests of r²SCAN on 200 measured infrared and Raman lines of 41 crystals, half of the frequencies were within 1.6% and nine in ten within 7%, soft ones worst, but no intensity was compared with a measurement."}, "notes": ["By symmetry, the optical modes are 3A, seen in Raman spectra alone; and 5B + 5E, seen in both Raman and infrared spectra.", "Only a few kinds of bond are examined in naming a mode's motion, so it may also stretch others.", "The lines are at their harmonic, transverse frequencies. Stability away from Γ wasn't calculated. Intensities are areas, averaged over directions and for a mole of the formula as it's written. A relative one has the largest as 100, and is null where symmetry forbids the line. Brackets give the direction of the field that is absorbed. Only the main shares of the kinetic energy are given.", "The remaining notes are on the crystal's structure and ground state.", "r²SCAN puts Cu's and Ag's filled d levels too high, so such a compound's gap is typically 0.8 to 1.5 eV too narrow, and can close."], "structure": {"cell": {"a": 5.113, "c": 8.162}, "sites": [["Ag", "2a", 0, 0, 0], ["Zn", "2b", 0, 0, 0.5], ["V", "2c", 0, 0.5, 0.25], ["O", "8g", 0.1582, 0.2746, 0.3704]], "relaxed_in": "r²SCAN", "starting_structure": "a calculated one from the Alexandria database"}, "values": {"infrared_active_lines": 10, "strongest_line_cm-1": 788, "its_intensity_km_per_mol": 2258, "total_intensity_km_per_mol": 4850, "highest_polar_longitudinal_frequency_cm-1": 897, "lines": [{"frequency_cm-1": 64, "symmetry": "B (∥ c)", "relative_intensity": 0, "raman_active": true, "kinetic_energy": "Ag 61%, Zn 21%"}, {"frequency_cm-1": 86, "symmetry": "E (⊥ c)", "relative_intensity": 2, "raman_active": true, "kinetic_energy": "Ag 46%, O 35%"}, {"frequency_cm-1": 151, "symmetry": "E (⊥ c)", "relative_intensity": 1, "raman_active": true, "kinetic_energy": "O 43%, Zn 38%"}, {"frequency_cm-1": 205, "symmetry": "B (∥ c)", "relative_intensity": 11, "raman_active": true, "kinetic_energy": "Zn 49%, O 36%"}, {"frequency_cm-1": 260, "symmetry": "E (⊥ c)", "relative_intensity": 9, "raman_active": true, "kinetic_energy": "O 53%, Zn 24%, V 20%"}, {"frequency_cm-1": 304, "symmetry": "A", "relative_intensity": null, "raman_active": true, "kinetic_energy": "O 100%", "motion": "bends VO₄ groups"}, {"frequency_cm-1": 328, "symmetry": "B (∥ c)", "relative_intensity": 1, "raman_active": true, "kinetic_energy": "O 78%, V 22%", "motion": "bends VO₄ groups"}, {"frequency_cm-1": 385, "symmetry": "A", "relative_intensity": null, "raman_active": true, "kinetic_energy": "O 100%", "motion": "turns VO₄ groups"}, {"frequency_cm-1": 447, "symmetry": "E (⊥ c)", "relative_intensity": 12, "raman_active": true, "kinetic_energy": "O 78%", "motion": "bends VO₄ groups"}, {"frequency_cm-1": 450, "symmetry": "B (∥ c)", "relative_intensity": 0, "raman_active": true, "kinetic_energy": "O 86%", "motion": "bends VO₄ groups"}, {"frequency_cm-1": 772, "symmetry": "B (∥ c)", "relative_intensity": 77, "raman_active": true, "kinetic_energy": "O 67%, V 33%", "motion": "stretches V–O antisymmetrically"}, {"frequency_cm-1": 788, "symmetry": "E (⊥ c)", "relative_intensity": 100, "raman_active": true, "kinetic_energy": "O 68%, V 32%", "motion": "stretches V–O antisymmetrically"}, {"frequency_cm-1": 851, "symmetry": "A", "relative_intensity": null, "raman_active": true, "kinetic_energy": "O 100%", "motion": "stretches V–O symmetrically"}]}, "ground_state": {"method": "r²SCAN", "program": "dft", "energy_above_hull_meV_per_atom": 19, "magnetic_order": "none"}, "notes_on_the_results": {"notes": ["The Born charges, as means over directions and each element's atoms, are 1.18 for Ag, 2.38 for Zn, 3.90 for V and −1.87 for O. A line's dipole needn't follow from the mean Born charges, since their principal values run from −3.59 to −0.74 for O."]}, "run_times": {"this_property": ["r²SCAN DFPT Γ-point phonons, permittivity and Born charges with their ground state (7 atoms, 128 k-points, further k-points of its own for the field's response): 17 s on 16 vCPUs (AMD EPYC)."]}}